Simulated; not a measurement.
{"formula": "SrPbBr4", "space_group": "P2/m", "property": "relaxed structure and formation energy", "method": {"name": "r²SCAN+rVV10", "program": "dft", "known_error": "On layered crystals in our tests, it missed measured formation enthalpies by 0.08 eV per atom and volumes by 1.9% on average. Its competing phases and elements may have used any of our builds. Put on one zero, their energies agreed within 0.13 meV per atom in nine of ten, but about one magnetic run in fifty ended in another state."}, "notes": ["A learned potential took the relaxation's first steps, and DFT finished it. No distortion of lower symmetry was looked for, except any that an order of spins or orbitals brings, so the crystal may be unstable against one.", "The values with spin–orbit coupling rest on a further run, with no atom moved. All the others leave it out. In our tests on four compounds of Pb, formation energies lay 0.12 eV per atom below measured enthalpies on average without the coupling, and 0.03 below with it.", "The hull is built from a list of measured and predicted phases of these elements, in the same method. Most of those were relaxed by a learned potential and then loosely by DFT, which in a few left the potential's cell as it was.", "Without spin–orbit coupling, which lowers free atoms of Tl, Pb, Bi and Po, the cohesive energy is too high.", "A label such as Br1 counts that element's sites, in the structure's order.", "The formation energy is relative to fcc Sr (ferromagnetic in r²SCAN+rVV10, unlike the real metal; the moments lower that metal by about 8 meV per Sr atom), fcc Pb and solid Br₂.", "Without spin–orbit coupling, the gap in r²SCAN+rVV10 of a halide of Tl or Pb is typically about 10% too narrow.", "With spin–orbit coupling a gap in r²SCAN+rVV10 is usually too narrow, so it needn't be nearer the real one than the gap without."], "values": {"formation_energy_eV_per_atom": -1.689, "energy_above_hull_meV_per_atom": 50, "cohesive_energy_eV_per_atom": 3.52, "band_gap_eV": 3.55, "gap_is_direct": false, "least_direct_gap_eV": 3.8, "density_g_per_cm3": 4.74, "volume_Å3_per_atom": 35.85, "magnetic_order": "none", "formation_energy_with_spin_orbit_eV_per_atom": -1.64, "band_gap_with_spin_orbit_eV": 3.02, "least_direct_gap_with_spin_orbit_eV": 3.18, "dimensions_of_bonding": 2, "is_polar": false, "nearest_neighbours_Å": {"Pb–Br": 3.04, "Sr–Br": 3.04}, "neighbours": {"Sr": "6 Br (4 at 3.04 and 2 at 3.05 Å) [SrBr₆ octahedron, angles 85 to 95°]", "Pb": "6 Br (2 at 3.04 and 4 at 3.05 Å) [PbBr₆ octahedron, angles 85 to 95°]", "Br1": "2 Pb at 3.05 Å and 1 Sr at 3.05 Å", "Br2": "1 Pb at 3.04 Å and 2 Sr at 3.04 Å"}, "lowest_mixture_of_other_formulas": [{"formula": "PbBr2", "space_group": "Pnma", "share_of_atoms": 0.5, "formation_energy_eV_per_atom": -1.055, "structure_is_from": "the Materials Project"}, {"formula": "SrBr2", "space_group": "P4/n", "share_of_atoms": 0.5, "formation_energy_eV_per_atom": -2.424, "structure_is_from": "the Materials Project"}], "energy_above_that_mixture_meV_per_atom": 50}, "structure": {"cell": {"a": 6.194, "b": 4.473, "c": 7.765, "beta": 90.16}, "sites": [["Sr", "1a", 0, 0, 0], ["Pb", "1f", 0, 0.5, 0.5], ["Br", "2m", 0.2603, 0, 0.3338], ["Br", "2n", 0.2589, 0.5, 0.8328]], "relaxed_in": "r²SCAN+rVV10", "before_relaxation": {"source": "a calculated one from the Alexandria database", "space_group": "P2/m", "cell": {"a": 6.822, "b": 4.556, "c": 7.875, "beta": 90.15}, "sites": [["Sr", "1a", 0, 0, 0], ["Pb", "1f", 0, 0.5, 0.5], ["Br", "2m", 0.2365, 0, 0.3341], ["Br", "2n", 0.2348, 0.5, 0.8334]]}}, "notes_on_the_results": {"notes": ["Through its 6 Br, Sr shares edges with 2 Sr and 4 Pb. Through its 6 Br, Pb shares edges with 4 Sr and 2 Pb.", "The strongest bonds, judged by their lengths, form layers, and the shortest contact between those is Br–Br at 3.93 Å.", "Another structure of this formula, one from Alexandria in space group C2/m, is level with the crystal, and has nearly the same volume.", "No moments survive from a start with parallel spins.", "The band gap is indirect, from the zone-boundary point k = (0.5, 0.5, 0) to a point near k = (0.26, 0, −0.01). The least direct gap lies at the zone-boundary point k = (0, 0, 0.5). Here k is in the reciprocal axes of the conventional cell."]}, "run_times": {"relaxation_and_ground_state": ["The learned potential PET-MAD, first guess at the structure, which DFT may not use (6 atoms): 9 s on 4 vCPUs (AMD EPYC).", "r²SCAN+rVV10 single point, 2 runs (6 atoms): 8 s (32 k-points) and 11 s (48 k-points, spin-polarised) on 4 vCPUs (Intel Xeon).", "r²SCAN+rVV10 relaxation, 2 runs (6 atoms, 48 k-points): 5 s (2 steps) and 34 s (7 steps) on 4 vCPUs.", "r²SCAN+rVV10 relaxation (6 atoms, 168 k-points, 2 steps): 4 s on 16 vCPUs (AMD EPYC).", "r²SCAN+rVV10 single point with band energies, 2 runs (6 atoms, 48 k-points): 5 s (bands at 36 k-points) and 13 s (bands at 98 k-points) on 4 vCPUs.", "r²SCAN+rVV10+SOC single point with band energies, 2 runs (6 atoms, 32 k-points): 3 s (with a search for the band edges over many further k-points) and 9 s (bands at 13 k-points) on 16 vCPUs.", "Together these used 9.9 vCPU-minutes."]}}